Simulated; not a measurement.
{"formula": "MgZn2Cl6", "space_group": "Ibam", "property": "orbital make-up of the electronic states", "method": {"name": "r²SCAN+rVV10, with Löwdin's projections of the states", "program": "our DFT code", "known_error": "In our tests on 61 crystals, our DFT code and VASP agreed within 0.05 eV on a centre and 1 point on a share nine times in ten, but another choice of orbitals often changes a share by 10 to 60% of itself, and typically moves a centre by 0.1 eV, or by 0.3 for an early metal's d and 0.7 for a metal's p."}, "notes": ["Our DFT code projects the states on free atoms' orbitals, made orthogonal by Löwdin's method, and our own script averages over energy, so counts and shares are approximate.", "A shell's centre is the mean energy of the middle 80% of its filled states, over all its element's atoms, and its marks are the means around their 10% and 90% points. Its count includes its share of the bonds, so a formally empty shell has one too.", "In our tests against measurement (in arXiv:1505.05245 and arXiv:2007.11150), r²SCAN put the d states of Zn and Cd 1.6 to 3.2 eV too high.", "Energies are from the valence-band top, and states are counted down to −17 eV. A shell may have gaps between its marks, so its centre is a mean and needn't be a level. Weight in a distant band can pull a mark far out, and the centre too.", "The shares of the highest filled and the lowest empty state are means over any states that are degenerate with them. Those within 0.3 eV can differ, since a flatter band nearby can outweigh that state.", "The remaining notes are on the crystal's structure and ground state.", "The gap of a halide in r²SCAN+rVV10 is typically 25 to 35% too narrow, by our tests."], "caution": "Some of these results are doubtful; see the notes after them.", "values": {"filled_shells": {"Zn 3d": {"electrons_per_atom": 10.0, "centre_eV": -4.75, "lower_mark_eV": -5.1, "upper_mark_eV": -3.3}, "Cl 3p": {"electrons_per_atom": 5.7, "centre_eV": -1.3, "lower_mark_eV": -3.6, "upper_mark_eV": -0.2}}, "shares_within_0.3_eV_of_the_valence_band_top_percent": {"Cl 3p": 95, "Zn 3d": 4, "the rest": 1}, "shares_within_0.3_eV_of_the_conduction_band_bottom_percent": {"Cl 3p": 16, "the rest": 84}, "shares_of_the_highest_filled_state_percent": {"Cl 3p": 93, "Zn 3d": 6, "the rest": 1}, "shares_of_the_lowest_empty_state_percent": {"Cl 3p": 14, "the rest": 86}}, "structure": {"cell": {"a": 6.06, "b": 12.889, "c": 12.235}, "sites": [["Mg", "4a", 0, 0, 0.25], ["Zn", "8j", 0.1174, 0.1752, 0], ["Cl", "8j", 0.2445, 0.3422, 0], ["Cl", "16k", 0.2453, 0.3977, 0.3465]], "relaxed_in": "r²SCAN+rVV10", "starting_structure": "a calculated one from the Alexandria database"}, "ground_state": {"method": "r²SCAN+rVV10", "program": "our DFT code", "energy_above_hull_meV_per_atom": 57, "magnetic_order": "none"}, "notes_on_the_results": {"notes": ["The rest of the states lies in shells that aren't named, such as most elements' outer s, or in no orbital, as between the atoms. At the conduction-band bottom it is so large that the named shells are a poor description. Most metals' empty p shells aren't projected on, so their neighbours' counts and shares take in part of that weight.", "The remaining notes are on the crystal's structure and ground state.", "The crystal's relaxation moved far from the starting structure.", "The crystal's relaxation began in space group C2/c with 18 atoms in the primitive cell, and ended within 0.03 Å of the higher symmetry of space group Ibam."]}, "run_times": {"this_property": ["Our DFT code, r²SCAN+rVV10 single point with density of states (18 atoms, 45 k-points, 490-point k-mesh for the density of states): 62 s on 16 vCPUs (Intel Xeon)."]}}